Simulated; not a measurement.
{"formula": "BaLaAuS3", "space_group": "Cmcm", "property": "Bader charges", "method": {"name": "r²SCAN+rVV10, with Bader's analysis of the density", "program": "our DFT code", "known_error": "In our tests on over 100 crystals, our DFT code's and VASP's mean charges of an element differed by 0.01 e in the median, and by about 0.3 e at most, in perchlorates, where our DFT code's match a calculation with all the electrons."}, "notes": ["Sites are numbered by element in the order of the structure's list, and are given only where an element's atoms differ by 0.05 e or more.", "A Bader charge is not an oxidation state: in a salt it's usually smaller, and in an alloy it also counts how the atoms share the space.", "Our own script averages the atoms' charges, and gives any maximum of the density on a bond between two like atoms of a non-metal or metalloid to those atoms.", "The values leave out spin–orbit coupling.", "The remaining notes are on the crystal's structure and ground state.", "The gap in r²SCAN+rVV10 is typically 20 to 30% too narrow, by our tests."], "structure": {"cell": {"a": 4.206, "b": 13.653, "c": 10.687}, "sites": [["Ba", "4c", 0, 0.2531, 0.25], ["La", "4a", 0, 0, 0], ["Au", "4c", 0, 0.5342, 0.25], ["S", "4c", 0, 0.9215, 0.25], ["S", "8f", 0, 0.3591, 0.5608]], "relaxed_in": "r²SCAN+rVV10", "starting_structure": "a calculated one, made by putting other elements into a structure from the Materials Project or the Crystallography Open Database and relaxing it with the learned potential PET-OMat"}, "values": {"mean_charges_e": {"Ba": 1.5, "La": 1.88, "Au": -0.09, "S": -1.1}, "charges_of_unlike_sites_e": {"S1": -1.05, "S2": -1.12}, "mean_basin_volumes_Å3": {"Ba": 26.3, "La": 20.3, "Au": 22.7, "S": 28.1}}, "ground_state": {"method": "r²SCAN+rVV10", "program": "our DFT code", "energy_above_hull_meV_per_atom": 27, "magnetic_order": "none"}, "run_times": {"this_property": ["Our DFT code, r²SCAN+rVV10 single point with Bader charges (12 atoms, 144 k-points): 23 s on 4 vCPUs (AMD EPYC)."]}}